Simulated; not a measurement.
{"formula": "C7H7NO6Sr", "space_group": "P-1", "property": "point defect", "of": {"defect": "N vacancy"}, "method": {"name": "HSE06 supercell at one k-point, with the atoms held where r²SCAN+rVV10 left them after a search in PBEsol, and corrected for its size, with a higher spin's energy counted from its closed shell's by a second code", "program": "VASP 6.6.1, with our DFT code for the band gap and the permittivities, our DFT code for the energy of a higher spin against its closed shell, and pydefect 0.10.1 for the correction", "known_error": "Seven anion vacancies' levels were 0.5 eV from measured ones on average. None of those checks against measurement had a state whose energy was counted from its closed shell's by a second code, as one is here."}, "notes": ["Charges from +3 to −1 were calculated, in a supercell of 88 atoms whose images lie 9.2 Å apart. There, at one mean-value k-point, away from Γ, VASP relaxed 15 defect structures with PBEsol, and then, with r²SCAN+rVV10, the best at each charge that the defect held. A relaxation stops, often at its first step in the second functional, once it is predicted to gain under 4 meV more in the first or 8 meV in the second, and that gain is counted. One that runs out of steps may have up to 50 meV left. The size correction (after Kumagai and Oba) uses a static permittivity of 3.7 to 5.4 by axis.", "The remaining notes are on the crystal's structure and ground state.", "The gap in r²SCAN+rVV10 is typically 20 to 30% too narrow, by our tests."], "caution": "Some of these results are doubtful; see the notes after them.", "structure": {"cell": {"a": 7.656, "b": 7.966, "c": 8.036, "alpha": 88.43, "beta": 71.37, "gamma": 72.68}, "sites": [["Sr", "2i", 0.1929, 0.151, 0.369], ["C", "2i", 0.1304, 0.872, 0.1738], ["C", "2i", 0.1762, 0.6948, 0.0844], ["C", "2i", 0.1825, 0.6757, 0.9114], ["C", "2i", 0.2108, 0.4854, 0.6554], ["C", "2i", 0.211, 0.5436, 0.1752], ["C", "2i", 0.2239, 0.5077, 0.8353], ["C", "2i", 0.2608, 0.3639, 0.9358], ["O", "2i", 0.0275, 0.9023, 0.3335], ["O", "2i", 0.1325, 0.6229, 0.5915], ["O", "2i", 0.201, 0.9846, 0.0864], ["O", "2i", 0.2743, 0.3331, 0.5788], ["O", "2i", 0.3518, 0.8509, 0.4703], ["O", "2i", 0.4445, 0.9351, 0.7574], ["N", "2i", 0.2533, 0.3809, 0.1033], ["H", "2i", 0.1478, 0.7902, 0.8385], ["H", "2i", 0.2021, 0.5553, 0.3124], ["H", "2i", 0.2924, 0.2313, 0.8803], ["H", "2i", 0.2794, 0.7664, 0.5071], ["H", "2i", 0.3558, 0.9411, 0.8785], ["H", "2i", 0.3782, 0.9192, 0.6766], ["H", "2i", 0.4899, 0.7836, 0.4284]], "relaxed_in": "r²SCAN+rVV10", "starting_structure": "a measured one from the Crystallography Open Database"}, "values": {"host_band_gap_eV": 4.77, "stable_charges": [1, 0, -1], "transition_levels": [{"charges": "+1/0", "above_valence_band_eV": 0.59, "below_conduction_band_eV": 4.17}, {"charges": "0/-1", "above_valence_band_eV": 2.89, "below_conduction_band_eV": 1.87}]}, "ground_state": {"method": "r²SCAN+rVV10", "program": "our DFT code", "energy_above_hull_meV_per_atom": 145, "magnetic_order": "none"}, "notes_on_the_results": {"notes": ["VASP then ran HSE06 on three of the defect's structures and on the perfect cell, with the atoms held. Those are the states that were stable in r²SCAN or might become so, and the hybrid hasn't tested any other charge. The valence-band top is the perfect cell's highest level, moved by r²SCAN's step from its k-point to the true top, and the gap of 4.8 eV is HSE06's by our DFT code.", "As the Fermi level rises through the gap, the defect's charge goes from +1 to 0, then −1. (+1/0) lies 0.59 eV above the valence-band top and 4.17 eV below the conduction-band bottom. (0/−1) lies 2.89 eV above the valence-band top and 1.87 eV below the conduction-band bottom.", "At a charge of +1, with two unpaired electrons and 82% of the atoms' spin on five C, one H atom nearby moves 1.4 Å, and then has 1 C at 1.09 Å, while one other H atom moves 1.0 Å, and two C have formed a bond of 1.42 Å. At a charge of 0, with one unpaired electron and 76% of the atoms' spin on three C, one H atom nearby moves 1.1 Å, and then has 1 C at 1.08 Å, while one other H atom moves 0.9 Å, and two C have formed a bond of 1.44 Å. At a charge of −1, its 2 nearest C (at first 1.34 Å away) move about 0.2 Å inwards, and two C have formed a bond of 1.39 Å.", "Where a closed shell's last filled and first empty orbitals lay close in energy and were at least partly localised, our DFT code relaxed it in r²SCAN+rVV10 both without spin and as a triplet. For the charge of +1, where they lay 0.38 eV apart, the triplet was then relaxed in VASP too, and there it lies 0.21 eV lower than the closed shell, and so takes its place. Our DFT code then ran HSE06 on both spins, each held at its own structure in r²SCAN+rVV10. The higher spin's energy is VASP's for the closed shell plus our DFT code's difference, and its atoms' spins are our DFT code's, by Hirshfeld's partition. In HSE06 the triplet at +1 is 0.19 eV lower than the closed shell, and takes its place. No state with opposed spins and no net moment was sought.", "Each charge's spin was chosen at a k-point that splits degenerate levels, and in PBEsol unless another came close there or a triplet was run as above, so a higher one may be the true one. Only the nearest neighbours are listed, so longer bonds may be left out.", "In the study in r²SCAN, the last hole at a charge of +1 is bound hardly more deeply, if at all, than one that traps itself in the perfect crystal, which gains 0.77 eV with its self-interaction avoided. So it may belong or pass to the host, and that charge may not be stable. HSE06 often makes so wide a gap too narrow, by a few tenths of an eV or, in the widest, by over 2 eV, so levels may lie further from one edge or both than is given, and one just inside the true gap may be missed."]}, "run_times": {"this_property": ["Our DFT code, r²SCAN single point, 2 runs (44 atoms): 8 s (3×3×3 k-mesh) and 19 s (96 k-points) on 16 vCPUs (AMD EPYC).", "Our DFT code, r²SCAN single point with band energies, 3 runs (44 atoms, 3×3×3 k-mesh): from 11 s (bands at 15 k-points) to 22 s (bands at 124 k-points) on 16 vCPUs (AMD EPYC), summing to 50 s.", "Our DFT code, HSE06 single point with band energies (44 atoms, 12 k-points, bands at 5 k-points): 4.3 min on 16 vCPUs (Intel Xeon).", "Our DFT code, r²SCAN single point with band energies (44 atoms, 48 k-points, bands at 4 k-points): 18 s on 16 vCPUs (Intel Xeon).", "Our DFT code, r²SCAN DFPT Γ-point phonons, permittivity and Born charges with their ground state (44 atoms, 3×3×3 k-mesh, further k-points of its own for the field's response): 2.6 min on 16 vCPUs (Intel Xeon).", "pydefect, finite-size charge corrections, 22 runs: 2 to 4 s each on 4 vCPUs (AMD EPYC), summing to 49 s.", "Our DFT code, r²SCAN+rVV10 relaxation of a supercell's atoms, to compare its spins, 2 runs (87 atoms, 1 k-point): 80 s (4 steps) and 2.8 min (spin-polarised, 6 steps) on 4 vCPUs (Intel Xeon).", "Our DFT code, HSE06 single point of a supercell, to compare its spins, 2 runs (87 atoms, 1 k-point): 3.2 min and 6.0 min (spin-polarised) on 4 vCPUs (Intel Xeon).", "Its runs, timed or not, include those on the perfect crystal, and the semilocal search for the defect's structures."]}}